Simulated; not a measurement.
{"formula": "C2H6OS", "space_group": "P2_1/c", "property": "band gap under pressure", "method": {"name": "r²SCAN+rVV10, from cells of slightly less and more volume with the shape and atoms relaxed, at 0 K", "program": "dft", "known_error": "In our tests of r²SCAN on nine mostly stiff crystals without moments, the gap's dE/d ln V was on average 1.0 eV from the measured one and its dE/dP 7 meV per GPa, though a soft crystal's error per GPa can be many times that."}, "notes": ["Its molecules, chains or layers are only weakly bound to one another, so the modulus, and any slope per GPa, is rough.", "The remaining notes are on the crystal's structure and ground state.", "In a crystal of molecules, the gap in r²SCAN+rVV10 was typically 35 to 45% narrower than by G₀W₀ in our tests."], "values": {"gap_slope_with_pressure_meV_per_GPa": -169, "gap_slope_with_log_volume_eV": 1.62, "least_direct_gap_slope_with_log_volume_eV": 1.58, "hydrostatic_bulk_modulus_GPa": 9.6}, "structure": {"cell": {"a": 5.199, "b": 6.662, "c": 10.977, "beta": 94.75}, "sites": [["C", "4e", 0.1812, 0.069, 0.3728], ["C", "4e", 0.2082, 0.669, 0.4088], ["H", "4e", 0.0026, 0.17, 0.0993], ["H", "4e", 0.0281, 0.5505, 0.1347], ["H", "4e", 0.2354, 0.1972, 0.3187], ["H", "4e", 0.2591, 0.0811, 0.4681], ["H", "4e", 0.2807, 0.5244, 0.3804], ["H", "4e", 0.2841, 0.707, 0.5017], ["O", "4e", 0.394, 0.1305, 0.6684], ["S", "4e", 0.3168, 0.6464, 0.8051]], "relaxed_in": "r²SCAN+rVV10", "starting_structure": "a measured one, of the deuterated compound, from the Crystallography Open Database"}, "ground_state": {"method": "r²SCAN+rVV10", "program": "dft", "energy_above_hull_meV_per_atom": 153, "band_gap_eV": 4.55, "magnetic_order": "none"}, "notes_on_the_results": {"notes": ["With 2% less and more volume (steps of 0.02 in ln V), and the shape and atoms relaxed, the pressure changes by +0.20 and −0.18 GPa, which is a bulk modulus of 9.6 GPa. Each 1% of volume changes a by 0.05%, b by 0.55% and c by 0.40%, and the angles too.", "The r²SCAN+rVV10 gap changes by −34 meV when squeezed and by +31 meV when stretched, so dE/d ln V is 1.62 eV and dE/dP is −168.8 meV per GPa.", "The least direct gap changes by −32 meV when squeezed and by +31 meV when stretched, so its dE/d ln V is 1.58 eV and its dE/dP is −164.4 meV per GPa."]}, "run_times": {"this_property": ["r²SCAN+rVV10 relaxation in a fixed cell, 9 runs (40 atoms, 108 k-points): from 12 s (1 step) to 42 s (9 steps) on 16 vCPUs (Intel Xeon), summing to 4.3 min.", "r²SCAN+rVV10 single point with band energies, 3 runs (40 atoms): from 10 s (24 k-points, bands at 34 k-points) to 12 s (30 k-points, bands at 35 k-points) on 16 vCPUs (Intel Xeon), summing to 33 s.", "Together these used 78 vCPU-minutes."]}}